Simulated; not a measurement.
{"formula": "YZr5N6", "space_group": "C2/m", "property": "plasma frequency and Fermi velocity", "method": {"name": "r²SCAN", "program": "The DFT code and BoltzTraP2 26.3.1", "known_error": "In our tests on 28 metals, its plasma frequencies missed the measured ones by 13% in the median and were mostly too high, most of all in the magnets Fe and FeSn, at 1.7 and 2.6 times the measured."}, "notes": ["BoltzTraP2 interpolated the bands from 8412 irreducible k-points. The sums over the Fermi surface are at 300 K, without spin–orbit coupling. The plasma frequency is Drude's, unscreened. All electrons are taken to have one mean free path λ, which isn't calculated. Correlations that make electrons heavier are left out."], "structure": {"cell": {"a": 5.668, "b": 9.817, "c": 5.673, "beta": 109.48}, "sites": [["Y", "2a", 0, 0, 0], ["Zr", "2d", 0, 0.5, 0.5], ["Zr", "4g", 0, 0.3336, 0], ["Zr", "4h", 0, 0.1657, 0.5], ["N", "4i", 0.2557, 0, 0.7469], ["N", "8j", 0.2443, 0.3301, 0.7427]], "relaxed_in": "r²SCAN", "starting_structure": "a calculated one from the Alexandria database"}, "values": {"plasma_frequency_eV": 6.58, "rms_fermi_velocity_1e5_m_per_s": 8.27, "resistivity_times_mean_free_path_1e-16_ohm_m2": 9.91, "lowest_plasma_frequency_eV": 6.21, "highest_plasma_frequency_eV": 7.1, "resistivity_times_mean_free_path_along_best_axis_1e-16_ohm_m2": 8.7, "resistivity_times_mean_free_path_along_worst_axis_1e-16_ohm_m2": 10.9}, "ground_state": {"method": "r²SCAN", "program": "dft", "energy_above_hull_meV_per_atom": 22, "magnetic_order": "none"}, "notes_on_the_results": {"notes": ["The plasma frequency is 7.10 eV at 31° from the normal to the ab plane, 6.41 along b and 6.21 at 31° from a, with a root mean square of 6.58.", "The resistivity times λ is 8.70 × 10⁻¹⁶ Ω m² at 30° from the normal to the ab plane, 10.4 along b and 10.9 at 30° from a, with a harmonic mean of 9.91."]}, "run_times": {"this_property": ["r²SCAN single point with band energies, 15 runs (12 atoms, 288 k-points): from 9 s (bands at 150 k-points) to 38 s (bands at 1,474 k-points) on 16 vCPUs (AMD EPYC), summing to 5.9 min.", "BoltzTraP2, band interpolation and Boltzmann transport, 4 runs (12 atoms, 6 bands): from 14 s (433 irreducible k-points) to 58 s (2,948 irreducible k-points) on 4 vCPUs (Intel Xeon), summing to 1.8 min.", "BoltzTraP2, band interpolation and Boltzmann transport (12 atoms, 6 bands, 8,412 irreducible k-points): 3.0 min on 32 vCPUs (Intel Xeon).", "Together these used 3.3 vCPU-hours."]}}